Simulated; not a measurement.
{"formula": "U2Rh2Sn", "space_group": "P4/mbm", "property": "altermagnetism and spin splitting", "method": {"name": "r²SCAN", "program": "dft", "known_error": "Its classing of a given order agreed with a second analysis for all 137 antiferromagnets in our tests, so it is as sure as the calculated order and structure."}, "notes": ["The values leave out spin–orbit coupling.", "The remaining notes are on the crystal's structure and ground state.", "A partly filled 5f shell has several states in r²SCAN, and a calculation can end in one that is up to 0.1 eV per atom above the lowest, with another gap and another ranking of the magnetic orders. In our tests, r²SCAN's volumes for metals with moments on uranium ran from 4% too small to 7% too large.", "The moments on uranium are the spins alone, without the orbital moment, which opposes the spin and is usually as large or larger. The real moments on uranium, and their order, may be quite different, and in many such metals they vanish.", "DFT can miss strong correlation in the 5f bands of uranium, so the real states at the Fermi level may be quite different.", "r²SCAN can give a metal moments that are too large, or that the real one lacks, and can choose the wrong order."], "caution": "The crystal's structure or ground state is in some doubt; see the notes after the results.", "values": {"is_altermagnet": false, "largest_spin_moment_within_a_sphere_μB": 1.93, "best_other_order_less_best_altermagnet_meV_per_magnetic_atom": -7.4}, "measured": ["Measured: ordered moment 0.5 μB (single crystal, for U, single-crystal neutron diffraction).", "Measured: ordered moment 0.53 μB (for U).", "Measured: ordered moment 0.53 μB (for U, at 1.9 K, by neutron diffraction, on a single crystal)."], "structure": {"cell": {"a": 7.573, "c": 3.675}, "sites": [["U", "4g", 0.1728, 0.6728, 0], ["Rh", "4h", 0.3647, 0.8647, 0.5], ["Sn", "2b", 0, 0, 0.5]], "relaxed_in": "r²SCAN", "starting_structure": "a calculated one from the Materials Project"}, "ground_state": {"method": "r²SCAN", "program": "dft", "energy_above_hull_meV_per_atom": 32, "magnetic_order": "antiferromagnetic", "kind_of_order_is_decided_in_this_method": false}, "notes_on_the_results": {"notes": ["In the calculated order, spins are opposed in all of the U–U pairs at 3.68 Å and in all at 3.70 Å. The real crystal's pattern can be another.", "It isn't an altermagnet, since a translation takes one spin's atoms to the other's, which makes the two spins' bands the same at every k-point. Of the orders that were searched, the best altermagnet lies 7.4 meV per U higher. That compares the best order of each sort on the structure and k-points of the search's rougher runs, and so leaves out what each gains by relaxing.", "The remaining notes are on the crystal's structure and ground state.", "The magnetic order is undecided, since the lowest states are too close to rank with confidence."]}}